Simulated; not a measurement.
{"formula": "La6Ni6P17", "space_group": "I-43m", "property": "Bader charges", "method": {"name": "r²SCAN, with Bader's analysis of the density", "program": "our DFT code", "known_error": "In our tests on over 100 crystals, our DFT code's and VASP's mean charges of an element differed by 0.01 e in the median, and by about 0.3 e at most, in perchlorates, where our DFT code's match a calculation with all the electrons."}, "notes": ["Sites are numbered by element in the order of the structure's list, and are given only where an element's atoms differ by 0.05 e or more.", "A Bader charge is not an oxidation state: in a salt it's usually smaller, and in an alloy it also counts how the atoms share the space.", "Our own script averages the atoms' charges, and gives any maximum of the density on a bond between two like atoms of a non-metal or metalloid to those atoms.", "Electrons between the atoms, as in an electride, count as an atom's unless the density has a maximum there."], "structure": {"cell": {"a": 10.195}, "sites": [["La", "12e", 0.2896, 0, 0], ["Ni", "12d", 0.25, 0.5, 0], ["P", "2a", 0, 0, 0], ["P", "8c", 0.2151, 0.2151, 0.2151], ["P", "24g", 0.1992, 0.1992, 0.4327]], "relaxed_in": "r²SCAN", "starting_structure": "a calculated one from the Materials Project"}, "values": {"mean_charges_e": {"La": 1.68, "Ni": -0.05, "P": -0.58}, "charges_of_unlike_sites_e": {"P1": -1.66, "P2": -0.42, "P3": -0.54}, "mean_basin_volumes_Å3": {"La": 21.2, "Ni": 13.5, "P": 18.9}}, "ground_state": {"method": "r²SCAN", "program": "our DFT code", "energy_above_hull_meV_per_atom": 0, "magnetic_order": "none"}, "run_times": {"this_property": ["Our DFT code, r²SCAN single point with Bader charges (29 atoms, 6×6×6 k-mesh): 29 s on 16 vCPUs (AMD EPYC)."]}}